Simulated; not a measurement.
{"formula": "SrLa2P", "space_group": "R3m", "property": "Bader charges", "method": {"name": "r²SCAN+rVV10, with Bader's analysis of the density", "program": "our DFT code", "known_error": "In our tests on over 100 crystals, our DFT code's and VASP's mean charges of an element differed by 0.01 e in the median, and by about 0.3 e at most, in perchlorates, where our DFT code's match a calculation with all the electrons."}, "notes": ["A Bader charge is not an oxidation state: in a salt it's usually smaller, and in an alloy it also counts how the atoms share the space.", "Our own script averages the atoms' charges, and gives any maximum of the density on a bond between two like atoms of a non-metal or metalloid to those atoms.", "Electrons between the atoms, as in an electride, count as an atom's unless the density has a maximum there.", "The remaining notes are on the crystal's structure and ground state.", "r²SCAN+rVV10 can give a metal moments that are too large, or that the real one lacks, and can choose the wrong order."], "values": {"mean_charges_e": {"Sr": 0.55, "La": 0.88, "P": -2.06}, "mean_basin_volumes_Å3": {"Sr": 40.2, "La": 38.0, "P": 34.5}, "electrons_outside_the_atoms_per_formula_unit": 0.25}, "structure": {"cell": {"a": 4.165, "c": 31.12}, "sites": [["Sr", "3a", 0, 0, 0], ["La", "3a", 0, 0, 0.2191], ["La", "3a", 0, 0, 0.4463], ["P", "3a", 0, 0, 0.8325]], "relaxed_in": "r²SCAN+rVV10", "starting_structure": "a calculated one from the Alexandria database"}, "ground_state": {"method": "r²SCAN+rVV10", "program": "our DFT code", "energy_above_hull_meV_per_atom": 55, "magnetic_order": "ferromagnetic"}, "notes_on_the_results": {"notes": ["The density has maxima away from the nuclei, whose 0.25 electrons per formula unit belong to no atom.", "The basins leave out 3% of the cell, where the density is under 0.001 electrons per bohr³ or belongs to no atom."]}, "run_times": {"this_property": ["Our DFT code, r²SCAN+rVV10 single point with Bader charges (4 atoms, 1,728 k-points, spin-polarised): 90 s on 16 vCPUs (AMD EPYC)."]}}